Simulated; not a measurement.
{"material": "amorphous SiO₂/largely crystalline HfO₂ with an oxide layer of 75% Ti and 25% Lu", "family": "dipole layers between amorphous silica and largely crystalline hafnia", "design": {"dopant": "Ti", "codopant": "Lu", "share": 25}, "added_cations_1e14_per_cm2": {"Lu": 1.81, "Ti": 5.44}, "method": "Learned potentials made this structure. NEP89 quenched the two films, and PET-MAD relaxed them, and then, with every mass set to 25 u, melted the middle of the stack at 5000 K, held it at 3200 K for 4.5 ps, cooled it to 1400 K in 9 ps and then to 100 K, and relaxed it. r²SCAN at 500 eV (PAW, Γ point, dipole correction) then relaxed it for up to 12 steps, towards 0.12 eV/Å. Atoms tagged 0 stayed where the potentials put them, and those tagged 2 moved as one body. The undoped stacks' and crystalline oxides' values were calculated beforehand in the DFT code, with the same PAW files. A threshold shift is the vacuum step of a blank, which is the same stack with a layer of HfO₂, less this stack's.", "check_against_measurements": "This method missed its check: for six elements, differences between mean shifts were 0.32 V off, where 0.25 was allowed and predicting no change gives 0.44. That supports a large change's direction, and not its size. The other quantities are unchecked. No measured shift was compared for Lu. Measured with Ti alone, in other stacks: about +0.25 V for 1 nm of its oxide (Maeng et al., Applied Physics Letters 96, 082905, 2010).", "limits": "There is no silicon channel, gate metal or fixed charge, and the layer was put at the interface by hand. The potentials have no explicit long-range electrostatics. PET-MAD's energies favour large dipoles more than r²SCAN's do, so it probably exaggerates differences between layers. The slab's free faces can set its gap. The melt's height is fixed by an assumed volume for each oxide, which the added thickness mostly repeats.", "note": "This is one small glass. Its step scatters from glass to glass by 0.6 to 1.2 V, depending on the layer, so only the mean of many is a prediction. A state's shares are as the DFT code divides it among the atoms, and another division would give other shares.", "zero_of_the_shifts": "The blank only adds HfO₂ to HfO₂, which should shift nothing, yet its vacuum step lies 0.26 ± 0.05 V from that of the stack with no layer, for an unknown cause. So the zero of these shifts is unsure by about that much, and those from the blank were mostly more negative than the measured ones. This layer's mean shift is negative from the blank and positive from the stack with no layer, so the calculation doesn't show which way it moves a threshold.", "threshold_shift_of_all_cells_V": {"mean": -0.099, "standard_error": 0.064, "cells": 126, "mean_from_the_stack_with_no_layer": 0.167}, "r2SCAN": {"vacuum_step_hafnia_less_silica_eV": -0.568, "slab_gap_eV": 2.497, "highest_filled_state_shares": {"Si": 0.0, "O": 0.95, "Hf": 0.05, "Ti": 0.0, "Lu": 0.0}, "lowest_empty_state_shares": {"Si": 0.01, "O": 0.19, "Hf": 0.02, "Ti": 0.78, "Lu": 0.0}, "threshold_shift_V": -1.574, "largest_force_left_eV_per_angstrom": 0.138, "dopants": {"Lu": {"effective_coordination_number": 5.13, "oxygen_bond_angstrom": 2.229, "share_of_its_oxygens_on_Si": 0.55, "share_of_its_oxygens_on_Hf": 0.18}, "Ti": {"effective_coordination_number": 4.45, "oxygen_bond_angstrom": 1.906, "share_of_its_oxygens_on_Si": 0.31, "share_of_its_oxygens_on_Hf": 0.62}}, "Si_O_Si_bridges": 42, "oxygens_on_one_Si": 12, "O_O_bonds": 0}, "structure_from_the_learned_potentials": {"cell_angstrom": [10.5, 10.5, 29.0], "elements": "Si Si O O O Si O Si Si O O Si O O Si O O O O O O Si O O Si Si Si Si O O O Si O O O O Si O Si O O O O O Si O O O Si O O Si O Si O O Si O O O Si O Si O O O O O Si O Si O Hf O Hf O O O O O O O O O Hf Hf Hf Hf O O O O O O O Hf Hf Hf O O O O O Hf Hf O O O O Hf O Hf O O O Hf O Hf Hf O Hf O O Hf O O O O Hf Hf Hf O Hf O O O O O Hf O Hf O O O Ti O O O O O Ti Lu O O O Lu Ti O Ti O O O O O Ti Ti O", "tags": "11010011101110000100101101000010011000100000001101111100010111110011101111111111112121212122211211222122222122221212212212121221212111212111122211111111111111111111111", "positions_angstrom": [[9.165, 6.327, 12.469], [5.794, 7.564, 9.522], [6.332, 1.3, 5.222], [4.145, 3.781, 11.608], [5.314, 8.679, 8.43], [4.929, 1.329, 6.076], [5.798, 1.976, 12.589], [8.282, 4.247, 10.586], [3.068, 9.576, 11.295], [9.841, 3.925, 6.949], [6.827, 4.006, 11.262], [1.811, 0.064, 13.588], [1.565, 3.014, 11.366], [1.359, 10.039, 5.469], [8.41, 9.022, 7.416], [3.289, 8.158, 5.649], [5.456, 6.79, 6.445], [8.842, 5.737, 10.95], [3.045, 9.826, 7.662], [9.927, 9.384, 6.987], [4.573, 6.637, 10.039], [8.284, 3.799, 7.411], [10.5, 0.945, 10.42], [2.187, 5.125, 12.838], [10.483, 0.13, 6.114], [0.146, 10.156, 11.369], [7.74, 1.018, 5.996], [6.879, 6.454, 7.14], [4.402, 2.863, 6.156], [0.426, 1.409, 6.984], [1.484, 9.352, 10.88], [3.821, 6.833, 6.428], [3.861, 0.31, 5.386], [5.71, 4.621, 13.543], [5.68, 6.936, 15.179], [8.003, 7.577, 6.811], [0.567, 2.962, 7.375], [3.082, 6.84, 7.906], [0.261, 2.539, 10.506], [7.867, 2.301, 6.983], [8.279, 9.181, 9.008], [9.19, 0.723, 5.243], [6.716, 6.516, 8.759], [3.444, 5.372, 5.802], [4.472, 10.071, 8.435], [1.948, 3.514, 6.801], [7.342, 5.134, 18.738], [4.005, 10.132, 10.045], [2.856, 9.693, 6.031], [0.136, 7.102, 12.515], [9.403, 3.185, 11.09], [3.487, 5.802, 9.121], [6.631, 8.24, 10.771], [9.193, 4.356, 14.787], [8.104, 3.951, 9.003], [0.556, 2.949, 8.993], [3.469, 4.04, 6.751], [3.431, 8.134, 12.026], [7.447, 10.14, 6.778], [0.371, 0.288, 12.863], [5.632, 3.563, 12.275], [5.73, 9.732, 13.125], [2.588, 4.284, 11.52], [8.605, 5.624, 15.712], [3.98, 4.497, 8.256], [5.157, 0.792, 7.609], [2.423, 5.264, 10.202], [7.267, 0.217, 11.244], [6.596, 0.546, 12.756], [7.414, 4.981, 6.715], [7.892, 9.377, 10.58], [9.335, 9.195, 11.296], [9.211, 4.017, 18.617], [5.722, 10.231, 19.748], [9.019, 9.628, 17.512], [7.866, 3.431, 14.865], [2.143, 5.512, 19.525], [7.783, 2.829, 17.615], [4.201, 2.494, 18.012], [2.956, 5.686, 16.86], [7.616, 8.329, 18.303], [1.765, 0.79, 17.288], [2.381, 9.596, 23.769], [2.365, 8.025, 19.837], [2.379, 2.911, 22.244], [7.446, 1.582, 15.75], [5.878, 8.16, 22.249], [7.765, 6.847, 19.734], [4.129, 6.757, 21.763], [10.447, 10.378, 18.793], [9.38, 9.592, 23.774], [7.628, 9.279, 21.957], [2.378, 1.535, 23.716], [9.414, 5.428, 20.068], [4.505, 4.934, 18.928], [4.131, 0.246, 23.341], [4.032, 6.744, 19.609], [1.913, 9.409, 18.246], [2.379, 6.786, 23.719], [0.629, 9.279, 21.954], [0.632, 6.758, 21.762], [9.419, 7.964, 20.164], [0.629, 4.029, 21.951], [5.879, 2.912, 22.244], [7.63, 0.245, 23.342], [2.377, 4.344, 23.77], [7.628, 6.759, 21.763], [2.719, 8.543, 16.582], [4.128, 1.508, 21.76], [7.63, 5.495, 23.342], [0.632, 1.507, 21.758], [9.379, 2.911, 22.243], [9.581, 2.686, 20.075], [5.88, 4.34, 23.773], [4.255, 10.44, 17.729], [4.129, 5.495, 23.345], [7.63, 1.507, 21.759], [6.041, 3.657, 18.32], [0.63, 5.495, 23.342], [9.38, 6.782, 23.717], [0.746, 1.537, 19.642], [4.13, 4.03, 21.956], [2.436, 2.773, 19.964], [9.379, 8.161, 22.248], [10.341, 5.573, 17.769], [4.132, 9.282, 21.952], [9.379, 1.531, 23.712], [0.377, 8.011, 17.907], [2.38, 8.162, 22.247], [4.271, 1.164, 19.675], [0.63, 0.246, 23.34], [7.164, 10.481, 17.167], [2.728, 4.042, 18.272], [1.746, 8.984, 13.988], [5.879, 9.589, 23.778], [5.862, 7.54, 20.16], [9.38, 4.342, 23.771], [5.702, 4.463, 16.411], [3.672, 1.36, 16.328], [5.724, 2.653, 20.052], [0.465, 6.665, 19.558], [5.88, 1.53, 23.711], [7.63, 4.03, 21.954], [5.876, 6.781, 23.719], [0.654, 1.953, 16.303], [9.594, 1.007, 16.312], [2.432, 0.211, 19.785], [9.454, 4.938, 13.323], [4.758, 7.746, 17.916], [3.22, 6.783, 14.447], [10.077, 6.881, 16.333], [2.067, 4.841, 14.966], [0.06, 3.601, 15.302], [0.524, 2.938, 17.994], [2.066, 1.086, 14.82], [5.745, 7.704, 13.07], [6.518, 5.258, 15.117], [5.46, 1.638, 15.633], [3.806, 7.178, 16.208], [9.298, 8.479, 15.969], [2.51, 3.136, 16.287], [7.658, 0.757, 13.97], [3.0, 0.224, 12.47], [7.795, 7.012, 13.028], [5.897, 9.341, 18.251], [1.868, 7.372, 13.205], [0.725, 6.486, 15.067]]}, "structure_after_r2SCAN": {"cell_angstrom": [10.5, 10.5, 29.0], "elements": "Si Si O O O Si O Si Si O O Si O O Si O O O O O O Si O O Si Si Si Si O O O Si O O O O Si O Si O O O O O Si O O O Si O O Si O Si O O Si O O O Si O Si O O O O O Si O Si O Hf O Hf O O O O O O O O O Hf Hf Hf Hf O O O O O O O Hf Hf Hf O O O O O Hf Hf O O O O Hf O Hf O O O Hf O Hf Hf O Hf O O Hf O O O O Hf Hf Hf O Hf O O O O O Hf O Hf O O O Ti O O O O O Ti Lu O O O Lu Ti O Ti O O O O O Ti Ti O", "tags": "11010011101110000100101101000010011000100000001101111100010111110011101111111111112121212122211211222122222122221212212212121221212111212111122211111111111111111111111", "positions_angstrom": [[9.254, 6.225, 12.437], [5.794, 7.559, 9.522], [6.332, 1.3, 5.222], [4.147, 3.758, 11.58], [5.314, 8.679, 8.43], [4.929, 1.329, 6.076], [5.801, 1.964, 12.573], [8.28, 4.234, 10.574], [3.05, 9.597, 11.209], [9.841, 3.925, 6.949], [6.822, 3.998, 11.23], [1.894, 0.052, 13.52], [1.558, 3.038, 11.364], [1.359, 10.039, 5.469], [8.41, 9.022, 7.416], [3.289, 8.158, 5.649], [5.456, 6.79, 6.445], [8.858, 5.726, 10.91], [3.045, 9.826, 7.662], [9.927, 9.384, 6.987], [4.586, 6.608, 10.033], [8.284, 3.799, 7.411], [10.489, 0.952, 10.427], [2.291, 5.241, 12.708], [10.483, 0.13, 6.114], [0.133, 10.169, 11.378], [7.74, 1.018, 5.996], [6.879, 6.454, 7.14], [4.402, 2.863, 6.156], [0.426, 1.409, 6.984], [1.457, 9.367, 10.838], [3.821, 6.833, 6.428], [3.861, 0.31, 5.386], [5.734, 4.588, 13.52], [5.956, 7.051, 15.042], [8.003, 7.577, 6.811], [0.567, 2.962, 7.375], [3.082, 6.84, 7.906], [0.253, 2.544, 10.505], [7.867, 2.301, 6.983], [8.279, 9.181, 9.008], [9.19, 0.723, 5.243], [6.716, 6.516, 8.759], [3.444, 5.372, 5.802], [4.472, 10.071, 8.435], [1.948, 3.514, 6.801], [7.787, 5.083, 18.583], [4.002, 10.187, 10.006], [2.856, 9.693, 6.031], [0.134, 7.16, 12.457], [9.382, 3.161, 11.079], [3.493, 5.803, 9.102], [6.643, 8.204, 10.785], [9.596, 4.29, 14.616], [8.104, 3.951, 9.003], [0.556, 2.949, 8.993], [3.469, 4.04, 6.751], [3.466, 8.168, 11.884], [7.447, 10.14, 6.778], [0.424, 0.296, 12.862], [5.643, 3.549, 12.251], [5.726, 9.743, 13.114], [2.603, 4.29, 11.446], [9.064, 5.573, 15.536], [3.98, 4.497, 8.256], [5.157, 0.792, 7.609], [2.395, 5.246, 10.128], [7.178, 0.217, 11.138], [6.612, 0.535, 12.69], [7.414, 4.981, 6.715], [7.873, 9.381, 10.566], [9.293, 9.238, 11.332], [9.657, 4.011, 18.401], [6.207, 10.233, 19.537], [9.465, 9.582, 17.334], [8.309, 3.335, 14.631], [2.604, 5.524, 19.291], [8.246, 2.823, 17.372], [4.638, 2.502, 17.785], [3.341, 5.754, 16.633], [8.046, 8.281, 18.049], [2.247, 0.9, 17.212], [2.855, 9.604, 23.512], [2.812, 8.029, 19.594], [2.853, 2.92, 21.987], [7.883, 1.543, 15.548], [6.352, 8.169, 21.992], [8.22, 6.826, 19.496], [4.603, 6.766, 21.506], [10.913, 10.374, 18.567], [9.854, 9.6, 23.517], [8.102, 9.288, 21.7], [2.852, 1.544, 23.459], [9.889, 5.435, 19.838], [4.955, 4.94, 18.659], [4.605, 0.255, 23.084], [4.478, 6.736, 19.371], [2.363, 9.442, 18.053], [2.853, 6.794, 23.462], [1.103, 9.287, 21.696], [1.106, 6.767, 21.505], [9.873, 7.98, 19.885], [1.103, 4.037, 21.694], [6.353, 2.921, 21.987], [8.104, 0.253, 23.085], [2.851, 4.352, 23.513], [8.102, 6.768, 21.506], [3.145, 8.695, 16.308], [4.602, 1.516, 21.503], [8.104, 5.504, 23.085], [1.106, 1.516, 21.501], [9.853, 2.92, 21.986], [10.051, 2.68, 19.828], [6.354, 4.349, 23.516], [4.728, 10.448, 17.531], [4.603, 5.504, 23.087], [8.104, 1.516, 21.502], [6.495, 3.656, 18.031], [1.104, 5.503, 23.084], [9.854, 6.791, 23.459], [1.232, 1.546, 19.383], [4.604, 4.038, 21.698], [2.9, 2.788, 19.722], [9.853, 8.17, 21.991], [10.794, 5.589, 17.544], [4.606, 9.29, 21.695], [9.853, 1.54, 23.455], [0.831, 8.026, 17.644], [2.854, 8.17, 21.989], [4.753, 1.17, 19.444], [1.104, 0.255, 23.083], [7.626, 10.454, 16.98], [3.179, 4.046, 18.058], [1.829, 8.975, 13.901], [6.353, 9.598, 23.521], [6.32, 7.561, 19.885], [9.854, 4.35, 23.514], [6.29, 4.636, 16.201], [4.1, 1.351, 16.146], [6.191, 2.658, 19.79], [0.924, 6.68, 19.313], [6.354, 1.538, 23.454], [8.104, 4.038, 21.697], [6.35, 6.789, 23.462], [1.066, 1.963, 16.103], [10.047, 0.964, 16.088], [2.912, 0.209, 19.597], [9.83, 4.872, 13.147], [5.131, 7.766, 17.693], [3.628, 6.896, 14.169], [10.48, 6.866, 16.129], [2.556, 4.857, 14.8], [0.509, 3.606, 15.115], [0.968, 2.981, 17.764], [2.283, 1.06, 14.724], [5.497, 7.709, 12.978], [6.893, 5.447, 14.795], [5.914, 1.72, 15.564], [4.174, 7.267, 15.996], [9.668, 8.428, 15.764], [2.989, 3.149, 16.047], [7.814, 0.69, 13.759], [3.027, 0.249, 12.365], [7.834, 6.631, 13.155], [6.345, 9.321, 18.053], [1.874, 7.343, 13.143], [1.164, 6.506, 14.836]]}, "run_times": ["melt and quench of 2 cells with the learned potential PET-MAD, 64 runs (167 atoms): 2,076 to 5,847 s each on 4 vCPUs (AMD EPYC, Intel Xeon).", "r²SCAN relaxation, 128 runs (167 atoms): 122 to 1,165 s each on 16 vCPUs (AMD EPYC, Intel Xeon).", "HSE06 single point, 4 runs (167 atoms): 754 to 1,381 s each on 16 vCPUs (Intel Xeon)."]}